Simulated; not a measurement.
{"formula": "Fr2GaCl5", "space_group": "I4mm", "property": "band gap", "method": {"name": "HSE06, without phonons or spin–orbit coupling, but for the values that name the coupling", "program": "dft"}, "notes": ["The change that spin–orbit coupling makes to the gap is from HSE06 made self-consistent with it.", "The remaining notes are on the crystal's structure and ground state.", "Nearly all the compounds of Fr from which the hull is built are copies of like elements' compounds, so a missing competing phase is likelier than usual."], "values": {"band_gap_eV": 4.9, "gap_type": "direct", "valence_top_at": "Γ", "conduction_bottom_at": "Γ", "least_direct_gap_eV": 4.9, "band_gap_with_spin_orbit_eV": 4.89, "least_direct_gap_with_spin_orbit_eV": 4.89}, "structure": {"cell": {"a": 7.509, "c": 9.826}, "sites": [["Fr", "4b", 0, 0.5, 0], ["Ga", "2a", 0, 0, 0.204], ["Cl", "2a", 0, 0, 0.9782], ["Cl", "8c", 0.2145, 0.2145, 0.2543]], "relaxed_in": "r²SCAN+rVV10", "starting_structure": "a guess, made by putting other elements into another crystal's structure, with its cell estimated from like compounds, by learned potentials and a fit to DFT's volumes"}, "ground_state": {"method": "r²SCAN+rVV10", "program": "dft", "energy_above_hull_meV_per_atom": 36, "band_gap_eV": 3.96, "band_gap_with_spin_orbit_eV": 3.96, "magnetic_order": "none"}, "notes_on_the_results": {"on_the_method": {"known_error": "In our tests on ten ionic halides to which it gave 4 to 6 eV, HSE06 was 1.1 to 2.6 eV narrower than the measured band gap."}}, "run_times": {"this_property": ["HSE06 single point with band energies (8 atoms, 3×3×3 k-mesh, bands at 4 k-points): 40 s on 16 vCPUs (Intel Xeon).", "HSE06 single point (8 atoms, 16 k-points): 18 s on 16 vCPUs (Intel Xeon).", "HSE06+SOC single point (8 atoms, 16 k-points): 2.6 min on 32 vCPUs (Intel Xeon).", "Together these used 1.7 vCPU-hours."]}}